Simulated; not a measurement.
{"material": "amorphous SiO₂/largely crystalline HfO₂ with an oxide layer of 50% Dy and 50% Ra, at 3.6×10¹⁴ cations/cm²", "family": "thinner and thicker dipole layers between amorphous silica and largely crystalline hafnia", "design": {"dopant": "Ra", "codopant": "Dy", "share": 50, "cations": 4}, "added_cations_1e14_per_cm2": {"Dy": 1.81, "Ra": 1.81}, "method": "Learned potentials made this structure. NEP89 quenched the two films, and PET-MAD relaxed them, and then, with every mass set to 25 u, melted the middle of the stack at 5000 K, held it at 3200 K for 4.5 ps, cooled it to 1400 K in 9 ps and then to 100 K, and relaxed it. r²SCAN in our DFT code at 500 eV (PAW, Γ point, dipole correction) then relaxed it for up to 12 steps, towards 0.12 eV/Å. Atoms tagged 0 stayed where the potentials put them, and those tagged 2 moved as one body. The undoped stacks' and crystalline oxides' values were calculated beforehand in our DFT code, with the same PAW files. A threshold shift is the vacuum step of a blank, which is the same stack with a layer of HfO₂, less this stack's. The learned potential is poor for open 4f shells, so it melted Y in place of Dy, and only the DFT relaxation tells the two apart. There Dy is trivalent, with its 4f electrons held in the core, so their levels are left out of the gap. The blank's layer has as many cations as this one. What HSE06 adds to the blank is taken from a blank with eight. No cell was tested for whether bonds still join the silica to the hafnia.", "check_against_measurements": "At this dose the method failed its check. With La, Al and Y, mean shifts from the blank were 0.165 V off, where predicting no shift gives 0.166, though the three came out in the measured order. From the stack with no layer, which wasn't the check's zero, they were 0.05 V off. The measured values were interpolated or scaled from other doses, and the other elements and quantities are unchecked at this one. Measured with Dy alone, in other stacks: about −0.25 V from a 1 nm cap, of which an unknown share reached the interface (Van Elshocht et al., Journal of Vacuum Science and Technology B 27, 209, 2009). No measured shift was compared for Ra.", "limits": "There is no silicon channel, gate metal or fixed charge, and the layer was put at the interface by hand. The potentials have no explicit long-range electrostatics. PET-MAD's energies favour large dipoles more than r²SCAN's do, so it probably exaggerates differences between layers. The slab's free faces can set its gap. The melt's height is fixed by an assumed volume for each oxide, which the added thickness mostly repeats.", "note": "This is one small glass. Its step scatters from glass to glass by 0.6 to 1.2 V, depending on the layer, so only the mean of many is a prediction. A state's shares are as our DFT code divides it among the atoms, and another division would give other shares.", "caution": "Some of these results are doubtful; see the notes after them.", "zero_of_the_shifts": "The blank only adds HfO₂ to HfO₂, which should shift nothing, yet its vacuum step lies 0.21 ± 0.05 V from that of the stack with no layer, for an unknown cause. So the zero of these shifts is unsure by about that much, and those from the blank were mostly more negative than the measured ones.", "threshold_shift_of_all_cells_V": {"mean": -0.518, "standard_error": 0.079, "cells": 128, "mean_from_the_stack_with_no_layer": -0.305}, "r2SCAN": {"vacuum_step_hafnia_less_silica_eV": -0.501, "slab_gap_eV": 4.137, "highest_filled_state_shares": {"Si": 0.04, "O": 0.95, "Hf": 0.0, "Dy": 0.0, "Ra": 0.01}, "lowest_empty_state_shares": {"Si": 0.32, "O": 0.64, "Hf": 0.03, "Dy": 0.0, "Ra": 0.01}, "threshold_shift_V": -1.438, "largest_force_left_eV_per_angstrom": 0.116, "dopants": {"Dy": {"effective_coordination_number": 5.25, "oxygen_bond_angstrom": 2.271, "share_of_its_oxygens_on_Si": 0.08, "share_of_its_oxygens_on_Hf": 0.92}, "Ra": {"effective_coordination_number": 6.08, "oxygen_bond_angstrom": 2.761, "share_of_its_oxygens_on_Si": 0.54, "share_of_its_oxygens_on_Hf": 0.69}}, "Si_O_Si_bridges": 44, "oxygens_on_one_Si": 7, "O_O_bonds": 0}, "structure_from_the_learned_potentials": {"cell_angstrom": [10.5, 10.5, 28.0], "elements": "Si O O Si O O O O O O O O O O Si O O O O Si O Si O Si O O O Si O O Si O Si Si O O O O O Si O O Si Si Si Si Si O O O O O O Si Si O O O Si Si Si Si O O O O O O Si Si O O O O O Hf O O Hf Hf O O O Hf Hf O Hf O Hf O O Hf O O O O O O O O O O Hf Hf O Hf O Hf Hf Hf O O Hf O O O O O O O O Hf O O O O O O Hf O O Hf O Hf Hf O Hf O Hf Hf Hf O O O Dy O Ra O Dy O O Ra O", "tags": "011000001100101101111111010100100110011011101011111001101100001100000110122221121212221222111222221221211121111121112211121121211222111122212122111111111", "positions_angstrom": [[5.218, 5.362, 7.982], [1.835, 6.615, 11.55], [8.292, 4.698, 9.743], [4.324, 3.213, 6.093], [1.137, 1.319, 5.908], [6.629, 0.207, 6.111], [0.399, 10.289, 8.063], [4.559, 6.758, 7.423], [2.66, 5.017, 9.585], [4.566, 2.286, 11.822], [2.836, 3.386, 5.451], [2.194, 7.564, 6.639], [0.942, 8.591, 10.042], [7.838, 1.337, 8.228], [1.84, 3.593, 9.254], [10.178, 6.388, 9.966], [4.456, 1.588, 6.222], [8.919, 8.986, 9.637], [6.566, 7.716, 10.369], [8.56, 1.915, 12.485], [5.518, 5.402, 9.508], [4.252, 9.958, 9.378], [3.973, 10.19, 10.852], [7.526, 4.038, 10.988], [0.028, 6.51, 5.49], [7.949, 8.886, 12.2], [10.154, 7.907, 7.644], [0.518, 7.311, 10.979], [5.563, 3.87, 5.217], [4.366, 4.037, 7.515], [2.977, 2.704, 11.834], [4.326, 9.26, 6.27], [7.028, 4.199, 5.918], [9.715, 5.075, 9.14], [10.264, 7.808, 12.288], [3.38, 8.829, 8.635], [7.637, 2.713, 6.127], [6.856, 10.374, 10.233], [7.01, 1.451, 12.812], [1.472, 2.885, 6.187], [4.31, 6.572, 11.326], [8.361, 6.678, 13.804], [7.613, 8.976, 10.626], [0.607, 7.782, 6.32], [3.0, 5.6, 11.107], [0.201, 0.11, 6.441], [8.937, 8.046, 13.228], [6.643, 5.238, 11.67], [2.139, 1.898, 12.895], [9.468, 1.607, 13.773], [4.844, 0.525, 13.879], [1.792, 2.91, 7.779], [9.182, 0.542, 6.13], [5.82, 6.324, 10.789], [7.612, 1.305, 9.865], [9.522, 5.233, 7.54], [6.848, 2.696, 10.292], [2.435, 2.506, 10.28], [10.381, 8.952, 8.876], [7.81, 1.194, 6.626], [5.103, 0.162, 6.663], [3.623, 8.076, 7.209], [0.276, 3.922, 9.525], [8.87, 1.282, 10.966], [5.194, 0.178, 8.271], [0.514, 9.245, 5.606], [6.644, 5.122, 7.214], [0.252, 3.848, 5.714], [9.777, 5.136, 5.953], [5.411, 1.815, 13.115], [3.0, 4.333, 12.086], [8.309, 4.967, 5.231], [0.865, 2.131, 17.484], [5.41, 8.514, 20.959], [5.411, 5.795, 20.774], [1.913, 7.049, 22.356], [1.912, 5.796, 20.774], [7.726, 1.759, 18.531], [8.842, 6.953, 18.787], [5.408, 1.794, 22.348], [3.484, 9.352, 19.203], [3.658, 0.501, 22.712], [1.831, 5.645, 17.728], [7.159, 9.631, 21.244], [0.16, 4.386, 21.262], [1.907, 3.269, 20.966], [2.076, 3.585, 18.378], [7.156, 2.941, 22.782], [8.906, 1.794, 22.35], [8.909, 3.272, 20.969], [0.444, 4.017, 15.108], [4.626, 4.095, 15.605], [2.837, 3.676, 16.486], [7.158, 8.195, 22.778], [1.903, 0.545, 20.761], [8.913, 5.8, 20.78], [8.906, 0.547, 20.761], [1.911, 8.516, 20.958], [0.107, 3.986, 19.146], [0.157, 2.94, 22.783], [5.408, 0.543, 20.76], [8.486, 3.54, 12.212], [3.659, 4.384, 21.254], [2.062, 7.363, 18.797], [9.013, 8.545, 17.517], [5.49, 5.516, 18.51], [3.661, 8.197, 22.777], [1.763, 5.417, 15.711], [8.801, 3.54, 18.276], [0.005, 1.927, 15.606], [6.748, 7.149, 18.731], [5.787, 5.321, 16.584], [5.41, 7.047, 22.357], [4.184, 7.094, 18.341], [0.294, 6.871, 15.504], [3.838, 4.424, 19.153], [7.156, 0.499, 22.717], [3.663, 5.752, 22.729], [5.462, 2.677, 16.988], [7.175, 9.616, 19.212], [5.535, 3.066, 14.165], [3.66, 9.632, 21.24], [7.136, 4.372, 19.144], [3.355, 1.877, 18.705], [7.16, 5.752, 22.734], [8.842, 3.074, 16.314], [8.91, 8.518, 20.966], [0.174, 10.089, 19.147], [8.848, 0.021, 18.552], [5.41, 3.268, 20.963], [0.168, 5.753, 22.738], [1.906, 1.794, 22.349], [3.465, 5.583, 14.824], [5.341, 1.677, 18.603], [5.365, 8.719, 18.697], [9.369, 0.393, 16.622], [0.161, 9.634, 21.242], [0.155, 0.499, 22.718], [8.912, 7.051, 22.363], [10.456, 8.911, 16.084], [7.159, 4.386, 21.26], [1.667, 8.573, 17.279], [3.657, 2.941, 22.778], [0.164, 8.197, 22.776], [9.078, 5.262, 15.264], [1.138, 0.119, 15.608], [6.956, 0.715, 15.534], [0.18, 7.269, 19.312], [1.976, 0.236, 18.086], [9.374, 9.07, 14.399], [5.312, 10.44, 17.612], [2.599, 9.96, 13.218], [8.917, 5.503, 17.46]]}, "structure_after_r2SCAN": {"cell_angstrom": [10.5, 10.5, 28.0], "elements": "Si O O Si O O O O O O O O O O Si O O O O Si O Si O Si O O O Si O O Si O Si Si O O O O O Si O O Si Si Si Si Si O O O O O O Si Si O O O Si Si Si Si O O O O O O Si Si O O O O O Hf O O Hf Hf O O O Hf Hf O Hf O Hf O O Hf O O O O O O O O O O Hf Hf O Hf O Hf Hf Hf O O Hf O O O O O O O O Hf O O O O O O Hf O O Hf O Hf Hf O Hf O Hf Hf Hf O O O Dy O Ra O Dy O O Ra O", "tags": "011000001100101101111111010100100110011011101011111001101100001100000110122221121212221222111222221221211121111121112211121121211222111122212122111111111", "positions_angstrom": [[5.218, 5.362, 7.982], [1.823, 6.571, 11.558], [8.259, 4.705, 9.719], [4.324, 3.213, 6.093], [1.137, 1.319, 5.908], [6.629, 0.207, 6.111], [0.399, 10.289, 8.063], [4.559, 6.758, 7.423], [2.629, 4.933, 9.624], [4.504, 2.224, 11.775], [2.836, 3.386, 5.451], [2.194, 7.564, 6.639], [0.957, 8.557, 10.011], [7.838, 1.337, 8.228], [1.794, 3.526, 9.286], [10.182, 6.353, 9.966], [4.456, 1.588, 6.222], [8.912, 8.947, 9.619], [6.518, 7.676, 10.332], [8.59, 1.87, 12.383], [5.492, 5.367, 9.507], [4.272, 9.941, 9.377], [4.053, 10.144, 10.86], [7.52, 4.011, 10.964], [0.028, 6.51, 5.49], [7.914, 8.801, 12.155], [10.154, 7.907, 7.644], [0.529, 7.288, 10.962], [5.563, 3.87, 5.217], [4.366, 4.037, 7.515], [2.905, 2.592, 11.865], [4.326, 9.26, 6.27], [7.028, 4.199, 5.918], [9.699, 5.05, 9.139], [10.285, 7.852, 12.25], [3.38, 8.829, 8.635], [7.637, 2.713, 6.127], [6.863, 10.34, 10.198], [7.041, 1.386, 12.654], [1.472, 2.885, 6.187], [4.29, 6.451, 11.361], [8.411, 6.545, 13.641], [7.589, 8.927, 10.588], [0.607, 7.782, 6.32], [2.962, 5.501, 11.154], [0.201, 0.11, 6.441], [8.924, 7.97, 13.165], [6.639, 5.198, 11.656], [2.11, 1.768, 12.945], [9.505, 1.526, 13.642], [4.923, 0.5, 13.818], [1.792, 2.91, 7.779], [9.182, 0.542, 6.13], [5.795, 6.278, 10.794], [7.606, 1.28, 9.847], [9.522, 5.233, 7.54], [6.838, 2.676, 10.26], [2.332, 2.414, 10.312], [10.381, 8.952, 8.876], [7.81, 1.194, 6.626], [5.103, 0.162, 6.663], [3.623, 8.076, 7.209], [0.224, 3.868, 9.512], [8.912, 1.26, 10.864], [5.194, 0.178, 8.271], [0.514, 9.245, 5.606], [6.644, 5.122, 7.214], [0.252, 3.848, 5.714], [9.777, 5.136, 5.953], [5.449, 1.767, 13.01], [2.885, 4.229, 12.121], [8.309, 4.967, 5.231], [1.112, 2.048, 17.202], [5.526, 8.432, 20.761], [5.528, 5.712, 20.577], [2.03, 6.967, 22.159], [2.029, 5.713, 20.577], [7.842, 1.685, 18.324], [8.954, 6.876, 18.614], [5.524, 1.712, 22.15], [3.608, 9.273, 19.014], [3.775, 0.418, 22.515], [1.914, 5.572, 17.539], [7.276, 9.549, 21.047], [0.277, 4.304, 21.065], [2.024, 3.187, 20.768], [2.225, 3.504, 18.157], [7.273, 2.859, 22.584], [9.023, 1.712, 22.153], [9.026, 3.19, 20.772], [0.61, 3.956, 14.89], [4.802, 4.089, 15.423], [3.011, 3.672, 16.285], [7.276, 8.113, 22.581], [2.02, 0.463, 20.564], [9.03, 5.718, 20.583], [9.023, 0.465, 20.564], [2.028, 8.434, 20.761], [0.228, 3.842, 18.935], [0.274, 2.858, 22.586], [5.525, 0.461, 20.563], [8.517, 3.502, 12.149], [3.776, 4.302, 21.057], [2.167, 7.255, 18.62], [9.122, 8.484, 17.39], [5.618, 5.448, 18.315], [3.778, 8.115, 22.58], [1.915, 5.365, 15.513], [8.915, 3.462, 18.066], [0.197, 1.843, 15.377], [6.866, 7.077, 18.592], [5.986, 5.3, 16.394], [5.527, 6.965, 22.16], [4.306, 7.019, 18.105], [0.404, 6.798, 15.31], [3.962, 4.368, 18.958], [7.273, 0.417, 22.52], [3.78, 5.67, 22.532], [5.58, 2.675, 16.825], [7.274, 9.555, 19.02], [5.655, 3.074, 13.967], [3.777, 9.55, 21.043], [7.258, 4.301, 18.953], [3.497, 1.803, 18.515], [7.277, 5.67, 22.537], [9.046, 3.005, 16.129], [9.027, 8.436, 20.769], [0.302, 10.036, 18.966], [8.967, -0.056, 18.376], [5.527, 3.186, 20.766], [0.284, 5.671, 22.54], [2.023, 1.712, 22.152], [3.637, 5.608, 14.678], [5.482, 1.592, 18.381], [5.473, 8.647, 18.487], [9.568, 0.333, 16.491], [0.278, 9.552, 21.045], [0.272, 0.417, 22.52], [9.029, 6.968, 22.165], [10.541, 8.859, 15.936], [7.276, 4.304, 21.062], [1.745, 8.481, 17.136], [3.774, 2.859, 22.581], [0.281, 8.114, 22.579], [9.238, 5.172, 15.097], [1.245, -0.027, 15.384], [7.144, 0.57, 15.326], [0.29, 7.197, 19.17], [2.107, 0.148, 17.904], [9.24, 8.971, 14.387], [5.425, 10.355, 17.392], [2.759, 9.766, 13.166], [9.045, 5.434, 17.285]]}, "notes_on_the_results": {"known_limit": "Where our DFT code holds a lanthanide's 4f shell in the core, it uses pslibrary's PAW files with an added f projector. That projector was set by agreement with VASP, so a repeat in VASP isn't wholly independent. "}, "run_times": ["melt and quench of 2 cells with the learned potential PET-MAD, 64 runs (153 atoms): 2,595 to 5,361 s each on 4 vCPUs (AMD EPYC, Intel Xeon).", "r²SCAN relaxation in our DFT code, 128 runs (153 atoms): 208 to 2,687 s each on 16 vCPUs (AMD EPYC, Intel Xeon).", "HSE06 single point in our DFT code, 4 runs (153 atoms): 413 to 945 s each on 16 vCPUs (AMD EPYC, Intel Xeon)."]}